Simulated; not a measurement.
{"formula": "Fe2Co3", "space_group": "C2/m", "property": "optical response and colour of a metal", "method": {"name": "r²SCAN", "program": "dft", "known_error": "In our tests on 21 metals, its reflectance near 633 nm missed the measured one by 4 percentage points in the median, but by 19 to 28 in copper, TiN and AuAl₂, and in an earlier test by 38 in VN."}, "notes": ["The spectrum is that of independent particles, without local fields or spin–orbit coupling. The free electrons' damping isn't calculated, but taken as 0.1 eV. The transitions between bands are smeared by 0.1 eV, and their lifetimes, which would smooth peaks and dips, are left out.", "A reflectance is a flat surface's at normal incidence, and the colour is that of its mirror reflection in daylight. They and ε are means over polarisations. The film is free-standing and has that mean ε, and the sunlight is AM1.5G. The sphere is far smaller than the wavelength, and a value for a range is a mean over photon energy. The dip is the lowest clear local minimum from 390 to 750 nm, and its place is only rough.", "These are the figures of the magnetic order that is given, and can change much with that order. The plasma energy and colour can be far off if the moments are false.", "The lowest plasmon is taken as the first energy at which ε₁ rises through zero with an ε₂ under 2, or under 5 if that zero is sharp. The strongest peak of energy loss can lie far higher.", "The remaining notes are on the crystal's structure and ground state.", "r²SCAN puts the magnetic metals Cr, Fe and Co too low in energy beside many of their compounds, so one that has been made can seem unstable, most of all where that element is among its competing phases.", "r²SCAN can give a metal moments that are too large, or that the real one lacks, and can choose the wrong order."], "caution": "The crystal's structure or ground state is in some doubt; see the notes after the results.", "structure": {"cell": {"a": 11.669, "b": 3.987, "c": 2.453, "beta": 98.22}, "sites": [["Fe", "4i", 0.398, 0, 0.6015], ["Co", "2a", 0, 0, 0], ["Co", "4i", 0.199, 0, 0.7912]], "relaxed_in": "r²SCAN", "starting_structure": "a calculated one from the Alexandria database"}, "values": {"unscreened_plasma_energy_of_free_electrons_eV": 7.31, "least_unscreened_plasma_energy_over_polarisations_eV": 7.21, "polarisation_of_plasmon_and_onset": "none, as they are those of the mean ε", "lowest_plasmon_eV": 6.88, "interband_onset_eV": null, "reflectance_percent": {"450 nm": 51, "550 nm": 54, "633 nm": 57, "650 nm": 57}, "permittivity_at_633_nm": {"ε1": -3.9, "ε2": 18}, "dip_in_reflectance": {"wavelength_nm": 460, "reflectance_percent": 51}, "interband_ε2": {"0.5 eV": 37, "0.75 eV": 22, "1 eV": 14, "1.25 eV": 15, "1.5 eV": 17, "2 eV": 17, "3 eV": 17, "5 eV": 5.1}, "plasmonic_quality_−ε1/ε2_at_633_nm": 0.22, "colour_CIELAB": {"L*": 79, "a*": 1, "b*": 3, "C*": 3}, "sunlight_absorbed_by_an_opaque_piece_percent": 34, "daylight_through_a_10_nm_film_percent": 26, "width_of_hyperbolic_range_eV": 0.0, "absorption_of_a_small_sphere_in_water_um2_per_um3": {"400 to 700 nm": 15, "700 to 1350 nm": 5.4}, "mean_interband_ε2_from_800_to_2500_nm": 19}, "ground_state": {"method": "r²SCAN", "program": "dft", "energy_above_hull_meV_per_atom": 66, "magnetic_order": "ferromagnetic"}, "notes_on_the_results": {"notes": ["The free electrons' plasma energy is 7.31 eV (7.4 along b, 7.3 at 40° from a and 7.2 at 49° from c). With the transitions between bands, the lowest plasmon lies at 6.88 eV, where the mean ε₁ rises through zero and ε₂, with the free electrons' part, is 2.7. With such a loss a zero counts only if its width is under a fifth of its energy, and this one's width is 1.26 eV.", "Up to 8 eV, the mean ε₂ of the transitions between bands has local peaks of 17 at 3.2 eV and 7.0 at 7.4 eV. It is already over 1 at 0.3 eV, the lowest energy that is looked at, so no onset is given. A clear window, in which it stays under 1 just above the plasmon, is looked for only where the plasmon lies under 5 eV.", "At 633 nm, depending on the polarisation, the reflectance runs from 54 to 59%, a contrast of 4 points by the unrounded values.", "The absorption of a small sphere of it in water has no strong, clear peak between 0.5 and 5 eV, but rises to 91 μm² per μm³ by 5 eV. The sphere's plasmon needs ε₁ near −3.5 and a small ε₂.", "From 2.51 eV to 2.89 eV, ε₁ is negative for one polarisation and positive for another, and that is the widest of several such stretches. But to count as hyperbolic it has to be larger in size than ε₂ in both, and no such range is 0.05 eV wide. Within that stretch it comes nearest at 2.68 eV, where ε is −3.1 + 16i nearly perpendicular to the ab plane and 1.2 + 16i at 3° from a.", "The remaining notes are on the crystal's structure and ground state.", "Another structure of this formula, one from Alexandria in space group I4/mmm, lies 66 meV per atom below the crystal."]}, "run_times": {"this_property": ["r²SCAN single point with independent-particle optics (5 atoms, 1,600 k-points, 800-point k-mesh for the optics, 95 bands, k·p interpolation between the k-points, spin-polarised): 94 s on 16 vCPUs (AMD EPYC)."]}}